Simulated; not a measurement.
{"formula": "Li3TbBi2S6", "space_group": "C2/m", "property": "refractive index and optical absorption", "method": {"name": "r²SCAN by independent particles, moved to HSE06's gap, without excitons, local fields, phonons or spin–orbit coupling", "program": "Our DFT code (and our DFT code for the ground state's spin–orbit coupling)", "known_error": "We have no test with 4f electrons held in the core, and in our tests on 54 other crystals with direct gaps over 1.2 eV, it missed the refractive index measured below the gap by 3% on average."}, "notes": ["If p, d or f levels of Bi form a band edge, spin–orbit coupling mixes them, which can brighten a weak or forbidden transition, though not one that parity forbids, and can shrink the spread between polarisations. The 4f electrons of Tb are held in the core, so every transition from or to them is missing, and the real crystal can absorb light below these onsets.", "The onsets share the error of HSE06's gap. In our tests on 56 compounds of Tl, Pb or Bi, HSE06 without spin–orbit coupling missed the measured gap by 0.5 eV on average, and was usually too wide.", "Coordinates of k are in the reciprocal axes of the conventional cell.", "The remaining notes are on the crystal's structure and ground state.", "Tb is calculated as trivalent, with its 4f electrons held in the core, so their moment and levels are left out. Its PAW file is pslibrary's, regenerated with an added f projector that was set by agreement with VASP.", "Without spin–orbit coupling, the gap in r²SCAN of a compound of Pb, Bi or Po can be far wider than the real one, as it is in PbTe and Bi₂Te₃.", "With spin–orbit coupling a gap in r²SCAN is usually too narrow, so it needn't be nearer the real one than the gap without."], "values": {"refractive_index_at_long_wavelengths": 2.79, "electronic_permittivity": 7.79, "refractive_index_at_589_nm": 3.05, "refractive_index_at_589_nm_by_polarisation": {"perpendicular to the ab plane": 2.92, "along a": 3.11, "along b": 3.12}, "birefringence_at_long_wavelengths": 0.14, "birefringence_at_589_nm": 0.192, "abbe_number": 8.6, "onset_of_direct_absorption_at_1_per_μm_eV": 3.15, "onset_above_band_gap_eV": 0.51, "onset_of_direct_absorption_at_10_per_μm_eV": 3.32, "direct_absorption_at_589_nm_per_μm": 0, "efficiency_of_an_ideal_solar_cell_0.5_μm_thick_by_direct_absorption_percent": 2.9}, "structure": {"cell": {"a": 6.857, "b": 11.887, "c": 6.66, "beta": 110.02}, "sites": [["Li", "2a", 0, 0, 0], ["Li", "4g", 0, 0.3238, 0], ["Tb", "2d", 0, 0.5, 0.5], ["Bi", "4h", 0, 0.1656, 0.5], ["S", "4i", 0.2572, 0, 0.7562], ["S", "8j", 0.2495, 0.3365, 0.7576]], "relaxed_in": "r²SCAN", "starting_structure": "a calculated one from the Alexandria database"}, "ground_state": {"method": "r²SCAN", "program": "Our DFT code, and our DFT code for spin–orbit coupling", "energy_above_hull_meV_per_atom": 1, "magnetic_order_without_4f_moments": "none"}, "notes_on_the_results": {"notes": ["Every transition is moved up by 0.30 eV, which makes the least direct gap 2.90 eV, as in HSE06. The band gap in HSE06 is 2.63 eV, and without phonons nothing is absorbed between the two.", "The transition across r²SCAN's least direct gap, at the zone-boundary point k = (0, 1, 0), is forbidden or nearly so: its Kane energy 2|p|²/m is under 0.01 eV. The first transition at that point whose mean Kane energy is 1 eV or more lies 0.47 eV higher.", "Some polarisation reaches 1 per μm at 3.12 eV, and at 3.22 eV all of them do, a spread of 0.09 eV. The first polarisation lies nearly perpendicular to the ab plane and the last at 3° from a, 85° apart.", "Up to 10 eV, the mean ε₂, smoothed by 0.1 eV, has peaks of 19 at 4.6 eV and 6.4 at 7.2 eV.", "The mean indices, the absorption, its onsets and the efficiency are from n and k averaged over the three principal polarisations, whose permittivities are the eigenvalues of the complex tensor. The electronic permittivity is the mean of those eigenvalues in the static limit, and so needn't be the mean index squared.", "Sunlight (AM1.5G) offers 4.7 mA/cm² above the band gap of 2.63 eV, of which a film 500 nm thick on a mirror, with no reflection at its front, absorbs 1.4 by direct transitions. With only the radiative loss of a perfect absorber with that gap, a film's efficiency would be 2.9%.", "Spin–orbit coupling, which is left out, narrows the least direct gap by an estimated 0.56 eV, and may move the onsets by as much. The Abbe number would be lower, with the edge so near to blue light. A solar cell's efficiency could be far from this one. That estimate is from r²SCAN's gaps with and without the coupling, in our DFT code.", "The remaining notes are on the crystal's structure and ground state.", "The earlier builds can't add it with PAW files that hold 4f electrons in the core. The two runs' gaps are 1.69 eV with the coupling and 2.34 eV without it, and the gap that is given adds that change to the ground state's own."]}, "run_times": {"this_property": ["Our DFT code, HSE06 single point with band energies (12 atoms, 36 k-points, bands at 5 k-points): 51 s on 16 vCPUs (AMD EPYC).", "Our DFT code, r²SCAN single point with independent-particle optics (12 atoms, 80 k-points, 97 bands, k·p interpolation between the k-points): 57 s on 4 vCPUs (Intel Xeon).", "Our DFT code, r²SCAN single point with independent-particle optics (12 atoms, 80 k-points, 1 k-point for the optics, 28 empty bands): 22 s on 4 vCPUs (Intel Xeon).", "Together these used 19 vCPU-minutes."]}}